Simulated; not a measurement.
{"formula": "Ti2Ir5Ge", "space_group": "Pbam", "property": "Bader charges", "method": {"name": "r²SCAN, with Bader's analysis of the density", "program": "our DFT code", "known_error": "In our tests on over 100 crystals, our DFT code's and VASP's mean charges of an element differed by 0.01 e in the median, and by about 0.3 e at most, in perchlorates, where our DFT code's match a calculation with all the electrons."}, "notes": ["Sites are numbered by element in the order of the structure's list, and are given only where an element's atoms differ by 0.05 e or more.", "A Bader charge is not an oxidation state: in a salt it's usually smaller, and in an alloy it also counts how the atoms share the space.", "Our own script averages the atoms' charges, and gives any maximum of the density on a bond between two like atoms of a non-metal or metalloid to those atoms.", "Electrons between the atoms, as in an electride, count as an atom's unless the density has a maximum there.", "The values leave out spin–orbit coupling."], "values": {"mean_charges_e": {"Ti": 1.63, "Ir": -0.74, "Ge": 0.46}, "charges_of_unlike_sites_e": {"Ir1": -0.76, "Ir2": -0.8, "Ir3": -0.69}, "mean_basin_volumes_Å3": {"Ti": 8.4, "Ir": 17.2, "Ge": 11.9}}, "structure": {"cell": {"a": 5.427, "b": 10.73, "c": 3.932}, "sites": [["Ti", "4g", 0.1888, 0.1393, 0], ["Ir", "2b", 0, 0, 0.5], ["Ir", "4g", 0.1988, 0.3872, 0], ["Ir", "4h", 0.0527, 0.7496, 0.5], ["Ge", "2d", 0, 0.5, 0.5]], "relaxed_in": "r²SCAN", "starting_structure": "a calculated one from the Alexandria database"}, "ground_state": {"method": "r²SCAN", "program": "our DFT code", "energy_above_hull_meV_per_atom": 0, "magnetic_order": "none"}, "run_times": {"this_property": ["Our DFT code, r²SCAN single point with Bader charges (16 atoms, 420 k-points): 18 s on 16 vCPUs (AMD EPYC)."]}}